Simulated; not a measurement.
{"formula": "Cu2MnSnTe4", "space_group": "I-42m", "property": "Bader charges", "method": {"name": "r²SCAN+rVV10, with Bader's analysis of the density", "program": "our DFT code", "known_error": "In our tests on over 100 crystals, our DFT code's and VASP's mean charges of an element differed by 0.01 e in the median, and by about 0.3 e at most, in perchlorates, where our DFT code's match a calculation with all the electrons."}, "notes": ["A Bader charge is not an oxidation state: in a salt it's usually smaller, and in an alloy it also counts how the atoms share the space.", "Our own script averages the atoms' charges, and gives any maximum of the density on a bond between two like atoms of a non-metal or metalloid to those atoms.", "The values leave out spin–orbit coupling.", "The remaining notes are on the crystal's structure and ground state.", "The ground state's band edges weren't searched for again with spin–orbit coupling, so its gap with that may be too wide. The ground state's two gaps alone don't show whether spin–orbit coupling has inverted the bands.", "r²SCAN+rVV10 can choose the wrong magnetic order, or give one to a crystal that really has none."], "caution": "The crystal's structure or ground state is in some doubt; see the notes after the results.", "values": {"mean_charges_e": {"Cu": 0.21, "Mn": 0.93, "Sn": 0.77, "Te": -0.53}, "mean_basin_volumes_Å3": {"Cu": 17.0, "Mn": 17.3, "Sn": 26.3, "Te": 38.4}}, "structure": {"cell": {"a": 6.143, "c": 12.247}, "sites": [["Cu", "4d", 0, 0.5, 0.25], ["Mn", "2a", 0, 0, 0], ["Sn", "2b", 0, 0, 0.5], ["Te", "8i", 0.2443, 0.2443, 0.1387]], "relaxed_in": "r²SCAN+rVV10", "starting_structure": "a calculated one from the Materials Project"}, "ground_state": {"method": "r²SCAN+rVV10", "program": "our DFT code", "energy_above_hull_meV_per_atom": 23, "magnetic_order": "antiferromagnetic"}, "notes_on_the_results": {"notes": ["The remaining notes are on the crystal's structure and ground state.", "Calculated moments can open a gap as narrow as this crystal's in one that is really a metal, as r²SCAN's do in TaSe₂, though a real gap may also be wider."]}, "run_times": {"this_property": ["Our DFT code, r²SCAN+rVV10 single point with Bader charges (16 atoms, 256 k-points, spin-polarised): 2.6 min on 16 vCPUs (AMD EPYC)."]}}